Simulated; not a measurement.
{"formula": "Cu3PS4", "space_group": "Pmn2_1", "property": "the band gap as a Kohn–Sham gap plus an explicit derivative discontinuity", "method": {"name": "the GLLB-SC potential, starting from the crystal as relaxed in r²SCAN", "program": "GPAW 26.7.0", "run_in": "GLLB-SC", "in_general": "Kuisma and colleagues' potential (2010) models exact exchange, and jumps when an electron is added. It runs self-consistently on the ground state's structure, in any antiferromagnetic order, without spin–orbit coupling. Against measured gaps (Tran and Blaha's list, 2017), at measured cells, ours err by 0.35 eV without bias for 29 common s–p semiconductors. They average 0.8 eV too high for 19 wide-gap insulators, and 0.9 too low for four copper(I) compounds. GPAW gives the levels and the discontinuity, and our own scripts find the band edges. Any check in JDFTx uses pseudopotentials from an atomic solver of our own, since it can't read GPAW's files."}, "structure": {"cell": {"a": 7.22, "b": 6.291, "c": 6.038}, "sites": [["Cu", "2a", 0, 0.1514, 0], ["Cu", "4b", 0.2471, 0.3248, 0.4924], ["P", "2a", 0, 0.8256, 0.5027], ["S", "2a", 0, 0.1355, 0.6231], ["S", "2a", 0, 0.8213, 0.158], ["S", "4b", 0.2372, 0.668, 0.6183]], "relaxed_in": "r²SCAN", "starting_structure": "a measured one from the Crystallography Open Database"}, "values": {"band_gap_in_GLLB-SC_in_eV": 2.44, "excess_of_the_least_direct_gap_over_the_band_gap_in_GLLB-SC_in_eV": 0}, "notes_on_the_results": {"notes": ["Band gap in GLLB-SC, by GPAW, on the structure that r²SCAN gave: 2.44 eV, direct, at Γ.", "The Kohn–Sham levels lie 1.76 eV apart, and the derivative discontinuity raises the empty ones by 0.68 eV.", "Band gap in r²SCAN itself, by our DFT code in the ground state: 1.39 eV, indirect, from the zone-boundary point k = (0, 0.5, 0) to a point near k = (0, 0, 0.4). Here k is in the reciprocal axes of the conventional cell."]}, "run_times": {"this_calculation": ["GPAW, GLLB-SC ground state and band-edge search (16 atoms, 36 k-points): 4.0 min on 16 vCPUs (Intel Xeon)."]}}